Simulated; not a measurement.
{"formula": "SrLaAgS3", "space_group": "Pnma", "property": "orbital make-up of the electronic states", "method": {"name": "r²SCAN+rVV10, with Löwdin's projections of the states", "program": "our DFT code", "known_error": "In our tests on 61 crystals, our DFT code and VASP agreed within 0.05 eV on a centre and 1 point on a share nine times in ten, but another choice of orbitals often changes a share by 10 to 60% of itself, and typically moves a centre by 0.1 eV, or by 0.3 for an early metal's d and 0.7 for a metal's p."}, "notes": ["Our DFT code projects the states on free atoms' orbitals, made orthogonal by Löwdin's method, and our own script averages over energy, so counts and shares are approximate.", "A shell's centre is the mean energy of the middle 80% of its filled states, over all its element's atoms, and its marks are the means around their 10% and 90% points. Its count includes its share of the bonds, so a formally empty shell has one too.", "Energies are from the valence-band top, and states are counted down to −12 eV, or −17 for La 5d and S 3p. A shell may have gaps between its marks, so its centre is a mean and needn't be a level. Weight in a distant band can pull a mark far out, and the centre too.", "The shares of the highest filled and the lowest empty state are means over any states that are degenerate with them. Those within 0.3 eV can differ, since a flatter band nearby can outweigh that state.", "The rest of the states lies in shells that aren't named, such as most elements' outer s, or in no orbital, as between the atoms. Most metals' empty p shells aren't projected on, so their neighbours' counts and shares take in part of that weight.", "The empty d shell of Sr is projected on for the shares, and not for the counts.", "The d shells of Sr and La are wide enough to take in part of the neighbours' states, so their weight in the filled states can be too high.", "The f shell of La is empty in the free atom, so its count is mixed in from other states, and its weight in the filled states depends much on the projection.", "r²SCAN puts the empty f levels of La too low, so their share of the lowest empty states can be too high.", "The remaining notes are on the crystal's structure and ground state.", "r²SCAN+rVV10 puts Cu's and Ag's filled d levels too high, so such a compound's gap is typically 0.6 to 1.1 eV too narrow, and can close."], "structure": {"cell": {"a": 10.84, "b": 4.144, "c": 13.128}, "sites": [["Ag", "4c", 0.2321, 0.25, 0.2268], ["Sr", "4c", 0.2919, 0.25, 0.5001], ["La", "4c", 0.0165, 0.25, 0.7303], ["S", "4c", 0.0418, 0.25, 0.1175], ["S", "4c", 0.2571, 0.25, 0.8388], ["S", "4c", 0.4009, 0.25, 0.0964]], "relaxed_in": "r²SCAN+rVV10", "starting_structure": "a calculated one from the Open Quantum Materials Database"}, "values": {"filled_shells": {"Ag 4d": {"electrons_per_atom": 9.8, "centre_eV": -3.67, "lower_mark_eV": -4.5, "upper_mark_eV": -1.2}, "La 5d": {"electrons_per_atom": 1.9, "centre_eV": null, "lower_mark_eV": null, "upper_mark_eV": -0.9}, "La 4f": {"electrons_per_atom": 0.2, "centre_eV": -1.23, "lower_mark_eV": -4.7, "upper_mark_eV": -0.3}, "S 3p": {"electrons_per_atom": 5.0, "centre_eV": -1.99, "lower_mark_eV": -4.1, "upper_mark_eV": -0.5}}, "shares_within_0.3_eV_of_the_valence_band_top_percent": {"S 3p": 71, "Ag 4d": 18, "La 5d": 4, "La 4f": 3, "Sr 4d": 2, "the rest": 2}, "shares_within_0.3_eV_of_the_conduction_band_bottom_percent": {"La 5d": 56, "Sr 4d": 24, "S 3p": 8, "La 4f": 4, "Ag 4d": 3, "the rest": 6}, "shares_of_the_highest_filled_state_percent": {"S 3p": 76, "Ag 4d": 14, "La 4f": 4, "La 5d": 3, "Sr 4d": 1, "the rest": 2}, "shares_of_the_lowest_empty_state_percent": {"La 5d": 56, "Sr 4d": 27, "S 3p": 8, "Ag 4d": 4, "La 4f": 1, "the rest": 6}}, "ground_state": {"method": "r²SCAN+rVV10", "program": "our DFT code", "energy_above_hull_meV_per_atom": 37, "magnetic_order": "none"}, "notes_on_the_results": {"notes": ["Part of La 5d lies far down, among the s bands, which pull its lower mark down to −11.3 eV, and can pull its centre too, which comes out at −3.22 eV, so neither is given as a value."]}, "run_times": {"this_property": ["Our DFT code, r²SCAN+rVV10 single point with density of states, 2 runs (24 atoms, 54 k-points, 350-point k-mesh for the density of states): 58 to 67 s each on 16 vCPUs (AMD EPYC).", "Of these, the runs added for the analysis of the shells (methods run: r²SCAN+rVV10) used 18 vCPU-minutes.", "Of these, the runs added for the analysis of the band edges (methods run: r²SCAN+rVV10) used 15 vCPU-minutes.", "A calculation may also rest on runs that weren't added for it."]}}